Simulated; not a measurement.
{"formula": "HfTiAs", "space_group": "I4/mmm", "property": "electric field gradients and quadrupole couplings", "method": {"name": "r²SCAN", "program": "dft", "known_error": "In our tests on 74 crystals, 83 quadrupole couplings of various elements lay typically 10% from the measured ones, and within 25% four times in five, though small ones can be far off."}, "notes": ["The gradients are for atoms at rest. Vzz is the tensor's principal value of largest size. A coupling is the size of eQVzz/h, for the isotope's tabulated quadrupole moment Q (Stone, IAEA, INDC(NDS)-0833, 2021).", "Spin–orbit coupling is left out, which can move the gradients at and beside Hf. In our tests it moved some heavy elements' by next to nothing, and Bi's in Bi₂Se₃ by over half."], "caution": "Some of these results are doubtful; see the notes after them.", "structure": {"cell": {"a": 3.746, "c": 14.742}, "sites": [["Hf", "4e", 0, 0, 0.1799], ["Ti", "4c", 0, 0.5, 0], ["As", "4e", 0, 0, 0.3696]], "relaxed_in": "r²SCAN", "starting_structure": "a calculated one from the Open Quantum Materials Database"}, "values": {"sites": {"Hf": {"Vzz_1e21_V_per_m2": -15.9, "asymmetry": 0.0, "isotope": "177Hf", "quadrupole_coupling_size_MHz": 1297, "highest_NQR_line_MHz": 278}, "Ti": {"Vzz_1e21_V_per_m2": -3.34, "asymmetry": 0.0, "isotope": "49Ti", "quadrupole_coupling_size_MHz": 19.9, "highest_NQR_line_MHz": 4.27}, "As": {"Vzz_1e21_V_per_m2": 1.75, "asymmetry": 0.0, "Vzz_axis": "along c (towards a neighbouring Hf)", "isotope": "75As", "quadrupole_coupling_size_MHz": 13.1, "highest_NQR_line_MHz": 6.57}}}, "ground_state": {"method": "r²SCAN", "program": "dft", "energy_above_hull_meV_per_atom": 6, "magnetic_order": "none"}, "notes_on_the_results": {"notes": ["By Löwdin's projections, As's p orbital along the axis of Vzz holds 1.29 electrons, and the two across it 1.29 each on average. These counts move charge from anions to cations, so they compare only between sites with like neighbours, and to about 0.03 electron. In our tests an imbalance of under 0.2 electron followed the gradient poorly.", "At Hf and Ti, a coarser mesh of k-points may change the gradient by up to a quarter, or by 0.04 × 10²¹ V/m² where it is small.", "The remaining notes are on the crystal's structure and ground state.", "The crystal lies 6 meV per atom above another structure of this formula, one from OQMD in space group Pnma."]}, "run_times": {"this_property": ["r²SCAN single point with electric field gradients (6 atoms, 3,888 k-points): 14 s on 16 vCPUs (AMD EPYC).", "r²SCAN single point with electric field gradients (6 atoms, 1,728 k-points): 17 s on 4 vCPUs (AMD EPYC).", "r²SCAN single point (6 atoms, 1,125 k-points): 19 s on 4 vCPUs (AMD EPYC).", "Together these used 6.1 vCPU-minutes."]}}